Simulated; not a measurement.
{"material": "amorphous Al₂O₃", "defect": "Ni in place of Al", "method": "These results are calculated by density functional theory, in the hybrid HSE06 unless a key names another functional. The film is modelled by 6 periodic cells, with no surface, which were chosen from 8 for a low energy and a wide gap. First the learned potential PET-MAD-S 1.6 quenched them from the melt at about 60 K/ps, with springs to keep hot anions from pairing. r²SCAN then aged each by keeping whichever of over 100 local disturbances lowered it, and r²SCAN+rVV10 relaxed it to zero stress. Plain r²SCAN then relaxed its atoms once more. Each site is a random Al atom of a cell. The film only relaxes about the defect, and isn't melted or annealed with it, so an impurity that was there during growth may be bonded otherwise. Our plane-wave PAW DFT code relaxed each charge at fixed volume and spin, first in r²SCAN (500 eV) from distorted starts and from the neighbouring charges' structures, and then in HSE06 (450 eV) from the best of those, at the k-point (¼, ¼, ¼), with Γ too for the band edges. Spin–orbit coupling and zero-point motion are left out. Charged cells have Kumagai and Oba's correction, and vertical levels that of Gake et al., both in our own code, with the film's dielectric constants from perturbation theory in r²SCAN, at Γ in one to three of its cells.", "known_error": "In our tests, mostly on vacancies, H and main-group guests in oxides and nitrides, a site's thermodynamic level in HSE06 moved by 0.05 eV in VASP at the same structures (root mean square), by 0.2 in a cell four times as large, and by 0.2 with 60% more starts, which moved a mean of six sites by 0.1. Most hardly moved, and a few by 1 eV or more. Those starts moved HSE06's vertical levels by 0.4 eV, and formation energies in both HSE06 and r²SCAN by 0.2, apart from two sites in Si₃N₄. Where we compared them, HSE06's gaps of such cells lay from about 1.5 eV under measured ones (SiO₂ and AlN) to about 1 over (Nb₂O₅), so whether a level near an edge is in a real film's gap isn't settled.", "check_against_measurements": "In HSE06, eleven vertical levels in amorphous oxides were 0.9 eV from measured absorption, photoemission and detrapping energies (root mean square), which misses our bar of 0.6, though an absorption also has the attraction that these leave out. The error in a change was 1.2 eV, against 2.1 for predicting none. HSE06's thermodynamic levels in two silicate glasses failed against redox potentials in melts: under 80% of pairs were in order, and changes were worse than predicting none. A melt compensates each charge and these cells don't, and the errors follow the defect's charge, by about 1 eV for each unit.", "definitions": "A level is the Fermi level at which two relaxed charges are equal in energy, whatever barrier lies between them. A vertical level keeps the atoms of its first charge, and has no attraction between electron and hole. Each method's edges are its own highest filled and lowest empty levels of the same cell with nothing added. They can be tail states, and they and the film's own traps can lie on the miscoordinated atoms that a fast quench leaves. U is the level at which a charge gains an electron less that at which it loses one. It is given only at sites where every carrier is on or beside the defect, and the spin on the Ni changes in both steps with no bond between anions made or broken, so its mean needn't be the difference of the mean levels. A carrier counts as spread if under about half of it lies in a sphere of 15 atoms' volume. So small a cell can't hold a shallow, hydrogen-like state. A state with no unpaired electron is spin-restricted. Each method has its own state of each charge, which is the lowest that it found, except that one with a spread carrier has to be 0.7 eV lower to count, and one with a carrier trapped elsewhere 0.5 eV. Charges that weren't tried can be lower, as the film itself can trap further carriers. A bond is any contact within 0.45 Å of the covalent radii's sum that no third atom bridges at over 80°. Formation energies have the Fermi level at the method's own valence edge, and exchange atoms with fcc Ni and fcc Al. They leave out what the glass itself gained, where undoing the defect shows a gain. If the Ni held all the change, its formal valence would be the charge plus 3. An atom's spin or share is that in its Voronoi cell.", "charges_tried": ["+1", "0", "−1", "−2"], "site": "6 of 6", "place_angstrom": [5.52, 6.89, 0.17], "bonds_of_the_Al_that_was_there_in_r2scan": "O at 1.71, O at 1.73, O at 1.76, O at 1.83 Å", "the_host_cells_atoms_by_number_of_bonds_in_r2scan": {"Al": {"4": 23, "5": 18, "6": 3}, "O": {"2": 2, "3": 60, "4": 4}}, "structure_before_relaxing_made_from_the_r2scan_host": {"lattice_angstrom": [[10.379, -0.126, -0.168], [-0.122, 10.994, 0.298], [-0.164, 0.294, 10.325]], "positions_angstrom": {"Al1": [9.37, 5.5, 9.98], "Al2": [4.65, 4.14, 8.92], "Al3": [6.24, 9.67, 0.53], "Al4": [5.31, 1.0, 8.33], "Al5": [2.15, 4.43, 6.67], "Al6": [9.16, 10.41, 7.39], "Al7": [10.15, 7.38, 1.06], "Al8": [6.72, 7.25, 6.27], "Al9": [5.57, 5.66, 3.26], "Al10": [0.75, 8.6, 6.04], "Al11": [1.83, 10.7, 7.97], "Al12": [3.55, 9.36, 9.43], "Al13": [1.16, 7.33, 8.89], "Al14": [2.05, 1.73, 5.33], "Al15": [7.47, 1.43, 6.8], "Al16": [10.28, 11.08, 3.56], "Al17": [8.65, 8.2, 3.78], "Al18": [3.04, 5.98, 4.01], "Al19": [3.95, 3.55, 1.84], "Al20": [4.0, 6.62, 7.93], "Al21": [2.92, 0.42, 2.65], "Al22": [7.67, 2.97, 0.29], "Al23": [0.22, 1.63, 0.87], "Al24": [8.01, 4.48, 5.14], "Al25": [8.55, 0.62, 9.44], "Al26": [1.61, 8.7, 3.57], "Al27": [1.1, 4.72, 2.21], "Al28": [7.91, 8.29, 9.04], "Al29": [9.87, 2.8, 3.22], "Al30": [7.86, 5.78, 2.03], "Al31": [0.35, 6.05, 4.68], "Al32": [4.38, 8.55, 2.34], "Al33": [7.7, 0.39, 2.15], "Al34": [0.78, 10.07, 10.88], "Al35": [10.03, 5.36, 7.37], "Al36": [4.69, 3.72, 5.64], "Al37": [6.99, 10.04, 4.84], "Al38": [2.98, 2.4, 10.17], "Al39": [3.97, 9.02, 6.15], "Al40": [5.11, 0.81, 4.88], "Al41": [7.06, 4.31, 7.69], "Al42": [6.58, 2.65, 3.2], "Al43": [0.52, 2.28, 8.1], "O44": [4.55, 5.19, 4.71], "O45": [7.18, 8.22, 4.81], "O46": [6.41, 8.48, 9.95], "O47": [0.77, 9.97, 4.61], "O48": [6.97, 5.53, 6.29], "O49": [1.69, 1.3, 7.05], "O50": [0.57, 3.09, 1.83], "O51": [8.92, 2.34, 10.09], "O52": [8.6, 4.95, 8.4], "O53": [5.81, 9.51, 2.21], "O54": [10.44, 4.52, 3.46], "O55": [5.61, 1.06, 6.58], "O56": [8.2, 3.13, 3.87], "O57": [7.76, 3.13, 6.46], "O58": [5.17, 9.98, 5.28], "O59": [2.89, 7.78, 8.69], "O60": [2.81, 4.63, 2.67], "O61": [3.76, 3.77, 0.11], "O62": [8.71, 7.18, 10.12], "O63": [7.9, 10.87, 6.22], "O64": [0.64, 3.85, 7.33], "O65": [8.39, 4.48, 0.94], "O66": [7.63, 10.67, 0.83], "O67": [3.2, 5.08, 7.87], "O68": [5.5, 3.97, 2.48], "O69": [1.29, 2.3, 9.73], "O70": [0.74, 8.18, -0.24], "O71": [4.92, 7.58, 6.72], "O72": [1.93, 5.6, 5.42], "O73": [5.42, 2.56, 4.56], "O74": [4.33, 7.06, 3.25], "O75": [9.32, 1.2, 2.35], "O76": [6.41, 3.8, 9.38], "O77": [3.05, 9.62, 2.83], "O78": [6.94, 1.99, 1.59], "O79": [3.31, 0.85, 4.36], "O80": [7.06, 1.18, 8.53], "O81": [4.19, 8.06, 0.6], "O82": [9.46, 1.14, 7.66], "O83": [2.98, 3.16, 5.77], "O84": [8.5, 10.0, 3.59], "O85": [2.47, 8.45, 5.41], "O86": [6.21, 6.28, 1.62], "O87": [0.34, 5.85, 1.19], "O88": [2.14, 10.47, 9.74], "O89": [10.05, 7.63, 4.68], "O90": [1.61, 6.89, 3.4], "O91": [10.93, 8.78, 1.91], "O92": [3.58, 1.74, 1.61], "O93": [5.32, 3.91, 7.24], "O94": [10.02, 11.2, 10.48], "O95": [4.12, 2.17, 8.88], "O96": [3.39, 10.0, 7.56], "O97": [0.5, 5.73, 9.14], "O98": [4.87, 10.58, 9.69], "O99": [1.16, 11.48, 2.37], "O100": [6.63, 0.63, 3.67], "O101": [5.1, 6.08, 9.18], "O102": [7.79, 7.94, 7.4], "O103": [0.53, 7.24, 7.24], "O104": [0.4, 9.88, 7.29], "O105": [7.31, 5.49, 3.72], "O106": [0.53, 1.77, 4.43], "O107": [8.49, 9.93, 8.92], "O108": [8.81, 7.24, 2.33], "O109": [9.52, 5.26, 5.68], "Ni110": [5.52, 6.89, 0.17]}}, "gap_in_hse06_ev": 5.28, "gap_in_r2scan_ev": 4.16, "levels": [{"charges": "+1/0", "above_valence_edge_in_hse06_ev": 0.39, "below_conduction_edge_in_hse06_ev": 4.88, "above_valence_edge_in_r2scan_ev": -0.22, "notes_on_hse06": ["Here a carrier lies mainly on the film's atoms beyond the defect's first neighbours at charge +1, in a trap that the film has anyway or that the defect made."]}, {"charges": "0/−1", "above_valence_edge_in_hse06_ev": 1.62, "below_conduction_edge_in_hse06_ev": 3.65, "above_valence_edge_in_r2scan_ev": 1.13}, {"charges": "−1/−2", "above_valence_edge_in_hse06_ev": 5.23, "below_conduction_edge_in_hse06_ev": 0.05, "above_valence_edge_in_r2scan_ev": 4.19}], "vertical_levels": [{"from_charge": "0", "to_charge": "−1", "above_valence_edge_in_hse06_ev": 3.0, "below_conduction_edge_in_hse06_ev": 2.28}, {"from_charge": "−1", "to_charge": "0", "above_valence_edge_in_hse06_ev": 0.35, "below_conduction_edge_in_hse06_ev": 4.93}, {"from_charge": "−1", "to_charge": "−2", "above_valence_edge_in_hse06_ev": 6.45, "below_conduction_edge_in_hse06_ev": -1.17, "notes_on_hse06": ["Here it lies within the conduction band."]}, {"from_charge": "−2", "to_charge": "−1", "above_valence_edge_in_hse06_ev": 3.32, "below_conduction_edge_in_hse06_ev": 1.96}], "u_by_charge_in_hse06_ev": {"−1": 3.6}, "states_in_hse06": [{"charge": "+1", "unpaired_electrons": 4, "carriers": "some trapped elsewhere in the film", "lowest_of_the_charges_tried_at_fermi_levels": "below 0.39 eV", "formation_energy_in_r2scan_ev": 6.74, "correction_included_in_hse06_ev": 0.32, "bonds_of_the_added_Ni": "O at 1.77, O at 1.80, O at 1.82, O at 1.93 Å", "atoms_with_most_spin": [{"atom": "Ni110", "spin": 2.15}, {"atom": "O48", "spin": 0.61, "from_the_added_atom_angstrom": 4.7, "bonds": "Al at 1.83, Al at 1.91, Al at 2.03 Å"}, {"atom": "O93", "spin": 0.29, "from_the_added_atom_angstrom": 4.6, "bonds": "Al at 1.76, Al at 1.85, Al at 1.93 Å"}, {"atom": "O86", "spin": 0.23, "from_the_added_atom_angstrom": 1.8, "bonds": "Ni at 1.77, Al at 1.77, Al at 1.85 Å"}], "other_minima": [{"uncorrected_energy_over_this_in_hse06_ev": 0.0, "unpaired_electrons": 2}], "unpaired_electrons_tried_in_either_method": [0, 2, 4], "starts": {"HSE06": 4, "r²SCAN": 20}, "largest_force_ev_per_angstrom": 0.017, "relaxed_positions_of_atoms_that_moved_over_0.15_angstrom": {"Al41": [7.16, 4.22, 7.77], "O93": [5.42, 4.05, 7.15]}}, {"charge": "0", "unpaired_electrons": 3, "carriers": "on or beside the defect", "lowest_of_the_charges_tried_at_fermi_levels": "above 0.39 eV and below 1.62 eV", "formation_energy_in_r2scan_ev": 6.52, "bonds_of_the_added_Ni": "O at 1.76, O at 1.79, O at 1.83, O at 1.93 Å", "atoms_with_most_spin": [{"atom": "Ni110", "spin": 2.14}, {"atom": "O86", "spin": 0.24, "from_the_added_atom_angstrom": 1.8, "bonds": "Ni at 1.76, Al at 1.77, Al at 1.86 Å"}, {"atom": "O101", "spin": 0.21, "from_the_added_atom_angstrom": 1.8, "bonds": "Al at 1.75, Ni at 1.79, Al at 1.99 Å"}, {"atom": "O46", "spin": 0.2, "from_the_added_atom_angstrom": 1.8, "bonds": "Al at 1.76, Al at 1.77, Ni at 1.83 Å"}], "unpaired_electrons_tried_in_either_method": [1, 3], "starts": {"HSE06": 1, "r²SCAN": 10}, "largest_force_ev_per_angstrom": 0.033}, {"charge": "−1", "unpaired_electrons": 2, "carriers": "on or beside the defect", "lowest_of_the_charges_tried_at_fermi_levels": "above 1.62 eV and below 5.23 eV", "formation_energy_in_r2scan_ev": 7.65, "correction_included_in_hse06_ev": 0.14, "bonds_of_the_added_Ni": "O at 1.87, O at 1.90, O at 1.93, O at 2.03 Å", "atoms_with_most_spin": [{"atom": "Ni110", "spin": 1.76}], "unpaired_electrons_tried_in_either_method": [0, 2], "starts": {"HSE06": 1, "r²SCAN": 12}, "largest_force_ev_per_angstrom": 0.031, "relaxed_positions_of_atoms_that_moved_over_0.15_angstrom": {"O81": [4.12, 8.27, 0.67], "O86": [6.24, 6.44, 1.76], "O101": [5.27, 5.92, 8.94], "Ni110": [5.4, 6.78, 0.12]}}, {"charge": "−2", "unpaired_electrons": 1, "carriers": "on or beside the defect", "lowest_of_the_charges_tried_at_fermi_levels": "above 5.23 eV", "formation_energy_in_r2scan_ev": 11.84, "correction_included_in_hse06_ev": 0.78, "bonds_of_the_added_Ni": "O at 1.95, O at 1.97, O at 2.06, O at 2.08 Å", "atoms_with_most_spin": [{"atom": "Ni110", "spin": 1.06}], "other_minima": [{"uncorrected_energy_over_this_in_hse06_ev": 0.82, "unpaired_electrons": 3, "carriers": "some trapped elsewhere in the film"}], "unpaired_electrons_tried_in_either_method": [1, 3], "starts": {"HSE06": 2, "r²SCAN": 12}, "largest_force_ev_per_angstrom": 0.018, "relaxed_positions_of_atoms_that_moved_over_0.15_angstrom": {"Al20": [4.16, 6.67, 8.05], "O46": [6.4, 8.62, 9.87], "O76": [6.42, 3.56, 9.32], "O81": [4.05, 8.28, 0.67], "O86": [6.18, 6.43, 1.71], "O101": [5.48, 5.79, 8.81], "Ni110": [5.34, 6.85, -0.12]}}]}